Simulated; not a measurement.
{"formula": "KNiFeF6", "space_group": "P312", "property": "relaxed structure and formation energy", "method": {"name": "r²SCAN+U (U = 2.4 eV on Ni and 2.5 eV on Fe)", "program": "dft", "known_error": "On oxides and halides with a U in our tests, it missed measured formation enthalpies by 0.03 eV per atom and volumes by 1% on average. Its competing phases and elements may have used any of our builds. Put on one zero, their energies agreed within 0.13 meV per atom in nine of ten, but about one magnetic run in fifty ended in another state."}, "notes": ["A learned potential took the relaxation's first steps, and DFT finished it. No distortion of lower symmetry was looked for, except any that an order of spins or orbitals brings, so the crystal may be unstable against one.", "The hull is built from a list of measured and predicted phases of these elements, in the same method. Most of those were relaxed by a learned potential and then loosely by DFT, which in a few left the potential's cell as it was.", "The energies of the metals with a U, and of O₂, F₂ and Cl₂, each have a shift that is fitted to measured formation enthalpies.", "In our tests on fluorides of Cr and Co, the method favoured the metal's higher valence by about 0.2 eV per metal atom, which bears on the energy above the hull.", "The formation energy is relative to bcc K, Ni's fitted energy, Fe's fitted energy and F₂'s fitted energy.", "Our list of phases has no other structure of this formula, so none was compared.", "In our tests on five chlorides and bromides, the gap in r²SCAN with a U was up to 1.5 eV too narrow. We have tested no fluoride, whose gap may be several eV too narrow.", "r²SCAN+U can choose the wrong magnetic order, or give one to a crystal that really has none."], "caution": "Some of these results are doubtful; see the notes after them.", "structure": {"cell": {"a": 5.276, "c": 5.699}, "sites": [["K", "1a", 0, 0, 0], ["Ni", "1d", "1/3", "2/3", 0.5], ["Fe", "1f", "2/3", "1/3", 0.5], ["F", "6l", 0.3795, 0.0089, 0.6892]], "relaxed_in": "r²SCAN+U (U = 2.4 eV on Ni and 2.5 eV on Fe)", "before_relaxation": {"source": "a calculated one from the Alexandria database", "space_group": "P312", "cell": {"a": 5.342, "c": 5.71}, "sites": [["K", "1a", 0, 0, 0], ["Ni", "1d", "1/3", "2/3", 0.5], ["Fe", "1f", "2/3", "1/3", 0.5], ["F", "6l", 0.3816, 0.0099, 0.6915]]}}, "values": {"formation_energy_eV_per_atom": -2.645, "energy_above_hull_meV_per_atom": 20, "band_gap_eV": 3.43, "gap_is_direct": false, "least_direct_gap_eV": 3.58, "density_g_per_cm3": 3.23, "volume_Å3_per_atom": 15.27, "magnetic_order": "ferrimagnetic", "kind_of_order_is_decided_in_this_method": false, "net_moment_μB_per_formula_unit": 3.0, "dimensions_of_bonding": 3, "is_polar": false, "nearest_neighbours_Å": {"Fe–F": 1.95, "Ni–F": 2.01, "K–F": 2.66}, "neighbours": {"K": "6 F at 2.66 Å [KF₆ octahedron, angles 80 to 101°]", "Ni": "6 F at 2.01 Å [NiF₆ octahedron, angles 78 to 95°]", "Fe": "6 F at 1.95 Å [FeF₆ octahedron, angles 81 to 95°]", "F": "1 Fe at 1.95 Å, 1 Ni at 2.01 Å (Fe–F–Ni 101°) and 1 K at 2.66 Å"}, "shortest_distances_of_other_pairs_Å": {"Ni–Fe": 3.05}, "lowest_mixture_of_other_formulas": [{"formula": "KFeF4", "space_group": "Cmcm", "share_of_atoms": 0.667, "formation_energy_eV_per_atom": -2.843, "structure_is_from": "the Materials Project"}, {"formula": "NiF2", "space_group": "P4_2/mnm", "share_of_atoms": 0.333, "formation_energy_eV_per_atom": -2.309, "structure_is_from": "the Materials Project"}], "energy_above_that_mixture_meV_per_atom": 20}, "notes_on_the_results": {"notes": ["Through its 6 F, Ni shares edges with 3 Fe. Through its 6 F, Fe shares edges with 3 Ni. That count leaves out K.", "The relaxed crystal is itself among the listed phases, one from Alexandria.", "The magnetic order is undecided, since the lowest states are too close to rank with confidence.", "Occupations of the d shells' natural orbitals, out of 1 for each spin, with U = 2.5 eV on Fe and 2.4 eV on Ni: Ni, majority 1.00 × 5 and minority 1.00 × 3, 0.10 × 2; Fe, majority 0.99 × 5 and minority 0.21 × 2, 0.08 × 2, 0.07.", "The band gap runs from the top of the valence bands at a point near k = (0.62, −0.29, 0.12) in the majority spin to the bottom of the conduction bands at Γ in the other. The least direct gap within one spin lies at a point near k = (0, 0, 0.17). Here k is in the reciprocal axes of the conventional cell."]}, "run_times": {"relaxation_and_ground_state": ["The learned potential PET-OMat, first guess at the structure, which DFT may not use (9 atoms): 8 s on 4 vCPUs (AMD EPYC).", "r²SCAN+U single point, 16 runs: from 12 s (9 atoms, 81 k-points, spin-polarised, light settings) to 65 s (18 atoms, 48 k-points, spin-polarised, light settings) on 4 vCPUs (Intel Xeon), summing to 7.8 min.", "r²SCAN+U single point (18 atoms, 196 k-points, spin-polarised): 20 s on 16 vCPUs (Intel Xeon).", "r²SCAN+U relaxation (9 atoms, 81 k-points, spin-polarised, 5 steps): 22 s on 4 vCPUs (Intel Xeon).", "r²SCAN+U relaxation, 2 runs (spin-polarised, 4 steps): 20 s (9 atoms, 392 k-points) and 22 s (18 atoms, 196 k-points) on 16 vCPUs (Intel Xeon).", "r²SCAN+U single point with band energies, 2 runs (9 atoms, 392 k-points, spin-polarised): 10 s (bands at 35 k-points) and 17 s (bands at 67 k-points) on 16 vCPUs (Intel Xeon).", "Together these used 57 vCPU-minutes."]}}